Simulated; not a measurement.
{"formula": "LaCrF7", "space_group": "P2_1/c", "property": "Bader charges", "method": {"name": "r²SCAN+U (U = 1 eV on Cr), with Bader's analysis of the density", "program": "our DFT code", "known_error": "In our tests on over 100 crystals, our DFT code's and VASP's mean charges of an element differed by 0.01 e in the median, and by about 0.3 e at most, in perchlorates, where our DFT code's match a calculation with all the electrons."}, "notes": ["Sites are numbered by element in the order of the structure's list, and are given only where an element's atoms differ by 0.05 e or more.", "A Bader charge is not an oxidation state: in a salt it's usually smaller, and in an alloy it also counts how the atoms share the space.", "Our own script averages the atoms' charges, and gives any maximum of the density on a bond between two like atoms of a non-metal or metalloid to those atoms.", "The remaining notes are on the crystal's structure and ground state.", "In our tests on five chlorides and bromides, the gap in r²SCAN with a U was up to 1.5 eV too narrow. We have tested no fluoride, whose gap may be several eV too narrow.", "r²SCAN+U can choose the wrong magnetic order, or give one to a crystal that really has none."], "caution": "The crystal's structure or ground state is in some doubt; see the notes after the results.", "values": {"mean_charges_e": {"La": 2.44, "Cr": 2.36, "F": -0.69}, "charges_of_unlike_sites_e": {"F1": -0.77, "F2": -0.65, "F3": -0.67, "F4": -0.7, "F5": -0.65, "F6": -0.71, "F7": -0.66}, "mean_basin_volumes_Å3": {"La": 17.8, "Cr": 6.3, "F": 15.0}}, "structure": {"cell": {"a": 9.136, "b": 5.559, "c": 12.091, "beta": 118.16}, "sites": [["La", "4e", 0.1922, 0.2323, 0.2636], ["Cr", "4e", 0.2761, 0.7445, 0.0423], ["F", "4e", 0.034, 0.6165, 0.7227], ["F", "4e", 0.0527, 0.7363, 0.9545], ["F", "4e", 0.2638, 0.5627, 0.1627], ["F", "4e", 0.2683, 0.0208, 0.1263], ["F", "4e", 0.2882, 0.574, 0.4234], ["F", "4e", 0.2879, 0.0345, 0.4608], ["F", "4e", 0.4998, 0.7438, 0.1338]], "relaxed_in": "r²SCAN+U (U = 1 eV on Cr)", "starting_structure": "a guess, made by putting other elements into another crystal's structure, and relaxing or resizing it with learned potentials"}, "ground_state": {"method": "r²SCAN+U", "program": "our DFT code", "energy_above_hull_meV_per_atom": 0, "magnetic_order": "ferromagnetic", "kind_of_order_is_decided_in_this_method": false}, "notes_on_the_results": {"notes": ["The basins leave out 4% of the cell, where the density is under 0.001 electrons per bohr³.", "The remaining notes are on the crystal's structure and ground state.", "The magnetic order is undecided, since the lowest states are too close to rank with confidence.", "The gap depends on the order: in r²SCAN+U and on the same k-points, another state, with opposed spins and no net moment, has a gap that is 0.09 eV wider."]}, "run_times": {"this_property": ["Our DFT code, r²SCAN+U single point with Bader charges (36 atoms, 96 k-points, spin-polarised): 83 s on 16 vCPUs (AMD EPYC)."]}}